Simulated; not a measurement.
{"formula": "TiTaCo2", "space_group": "P4/mmm", "property": "plasma frequency and Fermi velocity", "method": {"name": "r²SCAN", "program": "The DFT code and BoltzTraP2 26.3.1", "known_error": "In our tests on 28 metals, its plasma frequencies missed the measured ones by 13% in the median and were mostly too high, most of all in the magnets Fe and FeSn, at 1.7 and 2.6 times the measured."}, "notes": ["BoltzTraP2 interpolated the bands from 2048 irreducible k-points. The sums over the Fermi surface are at 300 K, without spin–orbit coupling. The plasma frequency is Drude's, unscreened. All electrons are taken to have one mean free path λ, which isn't calculated. Correlations that make electrons heavier are left out.", "These are the figures of the magnetic order that is given, and can change much with that order.", "The remaining notes are on the crystal's structure and ground state.", "r²SCAN puts the magnetic metals Cr, Fe and Co too low in energy beside many of their compounds, so one that has been made can seem unstable, most of all where that element is among its competing phases.", "r²SCAN can give a metal moments that are too large, or that the real one lacks, and can choose the wrong order."], "values": {"plasma_frequency_eV": 4.02, "rms_fermi_velocity_1e5_m_per_s": 3.5, "resistivity_times_mean_free_path_1e-16_ohm_m2": 12.7, "lowest_plasma_frequency_eV": 3.95, "highest_plasma_frequency_eV": 4.06, "resistivity_times_mean_free_path_along_best_axis_1e-16_ohm_m2": 12.2, "resistivity_times_mean_free_path_along_worst_axis_1e-16_ohm_m2": 13.0, "spin_polarisation_of_current_percent": 34}, "structure": {"cell": {"a": 3.026, "c": 6.075}, "sites": [["Ti", "1a", 0, 0, 0], ["Ta", "1b", 0, 0, 0.5], ["Co", "2h", 0.5, 0.5, 0.2418]], "relaxed_in": "r²SCAN", "starting_structure": "a calculated one from the Alexandria database"}, "ground_state": {"method": "r²SCAN", "program": "dft", "energy_above_hull_meV_per_atom": 9, "magnetic_order": "ferromagnetic"}, "notes_on_the_results": {"notes": ["The plasma frequency is 4.06 eV in the ab plane and 3.95 along c, with a root mean square of 4.02.", "The resistivity times λ is 13.0 × 10⁻¹⁶ Ω m² in the ab plane and 12.2 along c, with a harmonic mean of 12.7.", "The mean plasma frequency is 3.30 eV for the majority spin and 2.31 eV for the minority spin, which add in squares. In these sums the two spins have 0.61 and 0.09 states per eV and atom, with root-mean-square velocities of 3.08 and 5.60 × 10⁵ m/s. With one relaxation time, the current's spin polarisation is 34%, in favour of the majority spin."]}, "run_times": {"this_property": ["r²SCAN single point with band energies, 8 runs (4 atoms, 3,872 k-points, spin-polarised): from 8 s (bands at 324 k-points) to 14 s (bands at 320 k-points) on 16 vCPUs (AMD EPYC), summing to 93 s.", "BoltzTraP2, band interpolation and Boltzmann transport, 4 runs (4 atoms, 8 bands): from 8 s (126 irreducible k-points) to 44 s (2,048 irreducible k-points) on 4 vCPUs (AMD EPYC), summing to 78 s.", "Together these used 30 vCPU-minutes."]}}